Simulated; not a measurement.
{"formula": "FePt3", "space_group": "I4/mmm", "property": "magnetic moments under pressure", "method": {"name": "r²SCAN, from cells of slightly less and more volume with the shape and atoms relaxed, at 0 K", "program": "dft", "known_error": "In our tests of r²SCAN on three strongly magnetic metals, the net moment's fall with pressure was within 12% of the measured one in two of them, but three times too small in YFe₂, and in 29 crystals whose d ln m/d ln V was 1 or more, another meta-GGA found no magnetic order in half, and typically differed by a factor of two in the rest."}, "notes": ["The values leave out spin–orbit coupling.", "The remaining notes are on the crystal's structure and ground state.", "r²SCAN puts the magnetic metals Cr, Fe and Co too low in energy beside many of their compounds, so one that has been made can seem unstable, most of all where that element is among its competing phases.", "r²SCAN can give a metal moments that are too large, or that the real one lacks, and can choose the wrong order."], "structure": {"cell": {"a": 3.895, "c": 7.754}, "sites": [["Fe", "2a", 0, 0, 0], ["Pt", "2b", 0, 0, 0.5], ["Pt", "4d", 0, 0.5, 0.25]], "relaxed_in": "r²SCAN", "starting_structure": "a calculated one from the Alexandria database"}, "values": {"log_moment_slope_with_log_volume": 0.41, "hydrostatic_bulk_modulus_GPa": 243}, "ground_state": {"method": "r²SCAN", "program": "dft", "energy_above_hull_meV_per_atom": 47, "magnetic_order": "ferromagnetic"}, "notes_on_the_results": {"notes": ["With 2% less and more volume (steps of 0.02 in ln V), and the shape and atoms relaxed, in the same magnetic order, the pressure changes by +5.10 and −4.60 GPa, which is a bulk modulus of 243 GPa. Each 1% of volume changes a by 0.34% and c by 0.32%.", "The integral of the spin density's size, which is 1.17 μB per atom, changes by −0.84% when squeezed and by +0.80% when stretched, so d ln m/d ln V is 0.41. The net moment changes by −0.033 and +0.031 μB per formula unit.", "The remaining notes are on the crystal's structure and ground state.", "The crystal lies 47 meV per atom above another structure of this formula, a measured one (COD 9013737) in space group Pm-3m."]}, "run_times": {"this_property": ["r²SCAN relaxation in a fixed cell, 5 runs (4 atoms, 3,456 k-points, spin-polarised, 1 step): 11 to 20 s each on 16 vCPUs (Intel Xeon), summing to 75 s."]}}